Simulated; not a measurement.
{"formula": "Ca2IrPdZn", "space_group": "Imm2", "property": "electron–phonon coupling and superconductivity", "method": {"name": "Harmonic phonons and their coupling to the electrons by linear response in r²SCAN, without spin–orbit coupling, and then the isotropic Eliashberg equations, with an assumed μ* of 0.13, the conventional value (arXiv:cond-mat/9604124), which we take at the phonons' root mean square energy", "program": "dft", "known_error": "In our tests on 39 superconductors it gave 0.3 to 5.5 times the measured transition temperature, and typically 1.3 times, on 20 its λ was typically 1.5 times the value inferred from experiment, and a few metals that hardly superconduct, or don't, got transitions of up to 12 K."}, "notes": ["The mesh of phonons stands for a supercell 12 Å wide. The electrons' smearing of 0.4 eV, with which the phonons were calculated, can hide a weak charge-density wave. For the sums over the Fermi surface, the phonons and their coupling were interpolated onto a much denser mesh.", "With an eighth of the points on the mesh for the Fermi surface, λ comes out within 1%. The full mesh's density of states is within 3% of the converged one. The phonons' own mesh wasn't refined. At q = (0, 0.5, 0.5) and q = (0.5, 0.5, 0) in the reciprocal axes of the cell that is given, where a distortion would double the primitive cell, the phonons are merely interpolated, so an instability there could be missed.", "Spin–orbit coupling is left out, which may matter with Ir.", "A transition temperature of zero means that none was found down to 0.1 K."], "structure": {"cell": {"a": 4.155, "b": 8.676, "c": 5.708}, "sites": [["Ca", "4d", 0, 0.299, 0], ["Ir", "2a", 0, 0, 0.2634], ["Pd", "2a", 0, 0, 0.7376], ["Zn", "2b", 0, 0.5, 0.5174]], "relaxed_in": "r²SCAN", "starting_structure": "a calculated one from the Open Quantum Materials Database"}, "values": {"electron_phonon_coupling_lambda": 0.23, "lambda_by_the_element_that_moves": {"Ca": 0.05, "Ir": 0.07, "Pd": 0.06, "Zn": 0.05}, "three_lowest_branches_share_of_lambda_percent": 36, "most_strongly_coupled_share_of_the_zone_that_gives_half_of_lambda_percent": 37, "superconducting_temperature_K": 0.0, "superconducting_temperature_at_other_mu_star_K": {"0.10": 0, "0.16": 0}, "superconducting_temperature_anisotropic_K": 0.0, "sommerfeld_coefficient_with_phonon_enhancement_mJ_per_K2_per_mol_of_formula_units": 5.2, "states_of_both_spins_at_fermi_level_per_eV_per_atom": 0.36, "plasma_energy_eV": 4.3, "root_mean_square_fermi_speed_1e6_m_per_s": 0.64, "coupling_weighted_logarithmic_mean_phonon_energy_meV": 12, "coupling_weighted_root_mean_square_phonon_energy_meV": 15, "lambda_times_mean_square_phonon_energy_meV2": 50, "phonon_energy_below_which_half_of_lambda_lies_meV": 12, "highest_phonon_energy_meV": 30}, "ground_state": {"method": "r²SCAN", "program": "dft", "energy_above_hull_meV_per_atom": 19, "magnetic_order": "none"}, "run_times": {"this_property": ["r²SCAN single point, 2 runs (5 atoms): 6 s (96 k-points) and 18 s (864 k-points) on 4 vCPUs (Intel Xeon).", "r²SCAN relaxation (5 atoms, 432 k-points, 2 steps): 15 s on 4 vCPUs (Intel Xeon).", "r²SCAN DFPT electron–phonon coupling with its ground state, Boltzmann resistivity and Eliashberg equations (5 atoms, 432 k-points, 16-point q-mesh, 8,192-point fine k- and q-mesh): 56 min on 60 vCPUs (Intel Xeon).", "Together these used 56 vCPU-hours."]}}